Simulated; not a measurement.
{"material": "amorphous La₀.₆Al₀.₄O₁.₅ on SiGe", "family": "amorphous insulators on silicon, germanium and other cubic channels", "design": {"channel": "SiGe", "host": "La", "guest": "Al", "share": 0.4, "nitrogen": 0}, "what": "one cell of amorphous La₀.₆Al₀.₄O₁.₅", "formula": "Al16La24O60", "method": "Quenched from the melt with the learned potential PET-MAD, which also gave the vibrations, and relaxed with its cell in r²SCAN (our DFT code). The gap with vibrations is from one snapshot, so its difference from the gap at rest is noisy. A gap is at Γ. It passes over one filled level for every 20 anions, and up to as many empty ones that are spread over fewer than ten atoms. The optical permittivity is from r²SCAN in VASP.", "check_against_measurements": {"summary": "This method failed its check, against internal photoemission from one group on 12 channels and photoemission from seven groups on silicon. Between channels, a change in the insulator's conduction edge over the channel's valence edge was 0.68 eV off (root mean square), where 0.5 was allowed and predicting no change gives 0.70. A change of insulator was 0.69 eV off for electrons, against 0.64, and 0.87 for holes, against 0.92. Without silica, both were about twice as far off as predicting no change. Against internal photoemission, the conduction edges of insulators other than silica lay 0.5 eV too low on silicon, on average, and 0.5 eV too high on germanium. Barriers for holes were 0.7 eV too high on average, and Al₂O₃'s and HfO₂'s on silicon 0.9 to 2.3 eV too high. Nine of the alloy channels weren't compared, SiGe among them. The channel's gap, which the barrier for electrons subtracts, is unchecked, as are the density, the permittivity and the bonds.", "properties": {}}, "caveats": ["By our own rule, a cell is partly crystallised if its cations' strongest Bragg peak is over half a perfect crystal's. Glassy ones have 0.15 to 0.4 of it, and some lie between.", "The hybrid's gaps of these glasses can miss those of real films by about 2 eV either way. Silica's is 9.9 eV against a measured 8.9 (Afanas'ev and Stesmans, 2000)."], "quench_ps": 14.7, "partly_crystallised": false, "density_g_cm3": 5.241, "optical_permittivity_zz": 3.687, "gap_ev": {"r2scan": 3.877, "hse06": 4.93, "dielectric_dependent_pbe0": 5.864, "dielectric_dependent_pbe0_with_vibrations": 5.697}, "cations": {"Al": {"anions_around": 4.125, "median_bond_angstrom": 1.766}, "La": {"anions_around": 6.75, "median_bond_angstrom": 2.491}}, "largest_force_left_ev_angstrom": 0.048, "structure_from_learned_potential": {"lattice_angstrom": [[11.471, 0.0, 0.0], [0.0, 11.471, 0.0], [0.0, 0.0, 11.471]], "sites_fractional": [["Al", 0.9549, 0.074, 0.2807], ["O", 0.5909, 0.37, 0.9299], ["O", 0.3581, 0.9396, 0.683], ["La", 0.6602, 0.0528, 0.8156], ["Al", 0.1047, 0.5666, 0.4421], ["La", 0.9571, 0.3376, 0.2356], ["La", 0.4511, 0.4847, 0.4667], ["La", 0.917, 0.6691, 0.6814], ["O", 0.2651, 0.3792, 0.1376], ["O", 0.598, 0.739, 0.1608], ["O", 0.1023, 0.8247, 0.062], ["La", 0.7592, 0.7748, 0.9305], ["O", 0.0635, 0.303, 0.031], ["La", 0.271, 0.7432, 0.6576], ["O", 0.3886, 0.1042, 0.4895], ["La", 0.391, 0.7766, 0.3574], ["La", 0.2301, 0.0095, 0.1483], ["O", 0.817, 0.8868, 0.7581], ["Al", 0.726, 0.3137, 0.9909], ["La", 0.9482, 0.508, 0.9522], ["O", 0.1658, 0.5815, 0.5817], ["O", 0.1823, 0.0864, 0.6072], ["La", 0.9578, 0.1654, 0.9379], ["O", 0.0575, 0.1798, 0.3182], ["La", 0.7182, 0.8348, 0.2925], ["Al", 0.8913, 0.626, 0.19], ["O", 0.572, 0.4314, 0.6501], ["O", 0.9654, 0.7186, 0.8796], ["La", 0.7835, 0.1095, 0.5213], ["Al", 0.7522, 0.0378, 0.0922], ["Al", 0.0833, 0.8126, 0.912], ["O", 0.3371, 0.5692, 0.7743], ["La", 0.044, 0.8383, 0.4229], ["O", 0.6168, 0.2301, 0.4598], ["Al", 0.2747, 0.6146, 0.9069], ["Al", 0.2043, 0.3581, 0.0003], ["O", 0.8099, 0.6287, 0.0609], ["Al", 0.9603, 0.9387, 0.7282], ["O", 0.3847, 0.3419, 0.3453], ["O", 0.564, 0.7595, 0.8308], ["Al", 0.811, 0.5917, 0.441], ["O", 0.7523, 0.5848, 0.7937], ["O", 0.5594, 0.8863, 0.4081], ["O", 0.8934, 0.1241, 0.1479], ["O", 0.1259, 0.4417, 0.3586], ["La", 0.7904, 0.3962, 0.6977], ["La", 0.5422, 0.5515, 0.8062], ["O", 0.8546, 0.9129, 0.0748], ["O", 0.3177, 0.153, 0.246], ["O", 0.0651, 0.2971, 0.5827], ["O", 0.2069, 0.743, 0.8563], ["O", 0.9828, 0.4925, 0.7487], ["La", 0.1779, 0.4203, 0.71], ["O", 0.932, 0.7622, 0.2445], ["O", 0.0281, 0.8382, 0.6323], ["La", 0.5982, 0.8174, 0.609], ["Al", 0.2985, 0.0015, 0.5555], ["O", 0.053, 0.954, 0.8529], ["O", 0.881, 0.9864, 0.3868], ["O", 0.1095, 0.2085, 0.8037], ["O", 0.317, 0.2945, 0.918], ["O", 0.3719, 0.6399, 0.02], ["O", 0.0524, 0.9574, 0.2417], ["O", 0.4084, 0.5907, 0.2892], ["O", 0.6285, 0.0121, 0.6171], ["O", 0.4819, 0.2591, 0.1061], ["La", 0.4703, 0.8338, 0.0233], ["O", 0.0083, 0.5354, 0.158], ["Al", 0.7069, 0.3472, 0.4065], ["Al", 0.9813, 0.8634, 0.1427], ["O", 0.7385, 0.1577, 0.9867], ["Al", 0.3701, 0.2916, 0.2037], ["O", 0.8253, 0.2591, 0.3682], ["Al", 0.0667, 0.1691, 0.6606], ["O", 0.6478, 0.9477, 0.992], ["O", 0.7716, 0.389, 0.1141], ["O", 0.3891, 0.9148, 0.2091], ["La", 0.5032, 0.2325, 0.6278], ["O", 0.4852, 0.161, 0.8411], ["O", 0.9615, 0.6219, 0.4656], ["La", 0.6153, 0.5327, 0.1692], ["O", 0.7498, 0.7156, 0.5084], ["O", 0.3315, 0.3465, 0.5895], ["O", 0.674, 0.0216, 0.2234], ["O", 0.1742, 0.5014, 0.945], ["La", 0.2153, 0.2537, 0.4321], ["O", 0.608, 0.44, 0.339], ["O", 0.9403, 0.083, 0.6751], ["Al", 0.469, 0.2702, 0.9534], ["O", 0.4403, 0.6939, 0.549], ["O", 0.7828, 0.5936, 0.2917], ["La", 0.2826, 0.0799, 0.8207], ["O", 0.1702, 0.6824, 0.3572], ["O", 0.7806, 0.4537, 0.4982], ["O", 0.7143, 0.2147, 0.696], ["La", 0.5061, 0.0828, 0.3219], ["O", 0.32, 0.9747, 0.9755], ["O", 0.846, 0.3346, 0.8923], ["La", 0.2237, 0.5689, 0.1929], ["O", 0.246, 0.8841, 0.4728]]}, "structure_after_r2scan": {"lattice_angstrom": [[11.074, 0.157, -0.039], [0.157, 11.598, -0.17], [-0.039, -0.17, 11.661]], "sites_fractional": [["Al", 0.9389, 0.0903, 0.2829], ["O", 0.5907, 0.3814, 0.9295], ["O", 0.3435, 0.9485, 0.6853], ["La", 0.6707, 0.0566, 0.8096], ["Al", 0.1066, 0.5655, 0.4496], ["La", 0.9743, 0.3434, 0.2276], ["La", 0.4754, 0.4881, 0.4576], ["La", 0.9232, 0.6619, 0.6827], ["O", 0.2621, 0.3914, 0.1466], ["O", 0.597, 0.7481, 0.1337], ["O", 0.1089, 0.8164, 0.073], ["La", 0.755, 0.7713, 0.9333], ["O", 0.0688, 0.3057, 0.03], ["La", 0.271, 0.7452, 0.6621], ["O", 0.3825, 0.1019, 0.493], ["La", 0.3928, 0.7806, 0.3599], ["La", 0.2166, 0.0318, 0.1614], ["O", 0.8102, 0.8645, 0.7546], ["Al", 0.73, 0.3165, 0.9824], ["La", 0.9378, 0.5074, 0.9504], ["O", 0.1615, 0.5834, 0.5921], ["O", 0.1583, 0.0951, 0.5857], ["La", 0.9634, 0.1647, 0.9363], ["O", 0.0729, 0.1766, 0.2959], ["La", 0.7189, 0.838, 0.2668], ["Al", 0.892, 0.6265, 0.1973], ["O", 0.5766, 0.4323, 0.6376], ["O", 0.9727, 0.7155, 0.8827], ["La", 0.7953, 0.113, 0.5287], ["Al", 0.7521, 0.038, 0.0837], ["Al", 0.0875, 0.8109, 0.9244], ["O", 0.3388, 0.5663, 0.7832], ["La", 0.0411, 0.8405, 0.4268], ["O", 0.6258, 0.227, 0.4525], ["Al", 0.279, 0.6196, 0.9136], ["Al", 0.2065, 0.3719, 0.0075], ["O", 0.8105, 0.6324, 0.0692], ["Al", 0.9566, 0.9232, 0.7429], ["O", 0.3789, 0.3552, 0.352], ["O", 0.5572, 0.7575, 0.8231], ["Al", 0.8088, 0.5796, 0.441], ["O", 0.7655, 0.5783, 0.8111], ["O", 0.5701, 0.8796, 0.4041], ["O", 0.9022, 0.108, 0.1322], ["O", 0.11, 0.4304, 0.3804], ["La", 0.8095, 0.3844, 0.6789], ["La", 0.5562, 0.5516, 0.7962], ["O", 0.8455, 0.8985, 0.0873], ["O", 0.332, 0.1664, 0.2491], ["O", 0.9548, 0.2554, 0.5843], ["O", 0.2224, 0.7536, 0.8658], ["O", 0.9923, 0.4832, 0.7472], ["La", 0.1926, 0.424, 0.7245], ["O", 0.9382, 0.7607, 0.2508], ["O", 0.036, 0.8332, 0.6418], ["La", 0.6046, 0.8174, 0.6126], ["Al", 0.2858, 0.0059, 0.5569], ["O", 0.0435, 0.9483, 0.8705], ["O", 0.8785, 0.9897, 0.3887], ["O", 0.1091, 0.2145, 0.7901], ["O", 0.3151, 0.3114, 0.9144], ["O", 0.3722, 0.6444, 0.0315], ["O", 0.049, 0.9581, 0.2522], ["O", 0.4302, 0.596, 0.2838], ["O", 0.631, 0.014, 0.6168], ["O", 0.4833, 0.2809, 0.1014], ["La", 0.4562, 0.8441, 0.0199], ["O", 0.0148, 0.5358, 0.1655], ["Al", 0.7189, 0.3252, 0.3792], ["Al", 0.9841, 0.8622, 0.1523], ["O", 0.7382, 0.162, 0.9848], ["Al", 0.3771, 0.3048, 0.2089], ["O", 0.8354, 0.2249, 0.334], ["Al", 0.0404, 0.1606, 0.6638], ["O", 0.6475, 0.9546, 0.9804], ["O", 0.7874, 0.3943, 0.1002], ["O", 0.3796, 0.9186, 0.2138], ["La", 0.5068, 0.234, 0.6247], ["O", 0.4865, 0.1708, 0.8392], ["O", 0.9587, 0.6275, 0.4656], ["La", 0.6112, 0.5339, 0.158], ["O", 0.7388, 0.6705, 0.5461], ["O", 0.3214, 0.34, 0.5942], ["O", 0.669, 0.026, 0.2116], ["O", 0.1736, 0.5132, 0.9546], ["La", 0.2171, 0.2537, 0.431], ["O", 0.6166, 0.4177, 0.3104], ["O", 0.9253, 0.0666, 0.708], ["Al", 0.4703, 0.2824, 0.9513], ["O", 0.4414, 0.6948, 0.5481], ["O", 0.7736, 0.6066, 0.2962], ["La", 0.2862, 0.0904, 0.8241], ["O", 0.1794, 0.6726, 0.3669], ["O", 0.7941, 0.4322, 0.4666], ["O", 0.708, 0.2199, 0.697], ["La", 0.5088, 0.0762, 0.3285], ["O", 0.307, 0.001, 0.9844], ["O", 0.8483, 0.3294, 0.8808], ["La", 0.229, 0.5875, 0.1872], ["O", 0.2436, 0.8838, 0.4758]]}, "run_times": ["r²SCAN and HSE06 on the channel's crystal in our DFT code (8 atoms): 40 s on 16 vCPUs (AMD EPYC).", "melt, quench and vibrations of the glass with PET-MAD, 6 runs (100 atoms): 806 to 864 s each on 4 vCPUs (Intel Xeon).", "r²SCAN relaxation of the glass in our DFT code, 6 runs (100 atoms): 93 to 363 s each on 16 vCPUs (AMD EPYC, Intel Xeon).", "levels of the glass in our DFT code, once with HSE06 and twice with dielectric-dependent PBE0, 6 runs (100 atoms): 216 to 385 s each on 16 vCPUs (AMD EPYC).", "melt and quench of the insulator on the channel with PET-MAD, 10 runs (224 atoms): 585 to 1,406 s each on 16 vCPUs (AMD EPYC, Intel Xeon).", "r²SCAN relaxation of the stack in our DFT code, 10 runs (224 atoms): 235 to 624 s each on 16 vCPUs (AMD EPYC, Intel Xeon)."]}